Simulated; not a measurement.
{"step": "AlF2* → AlF* + F*", "face": "D0₂₃-ZrAl₃(110)", "about": "Part of a network of reactions for the thermal atomic layer deposition of ZrAl3 on itself. The slab was cut from the crystal at rev-vdW-DF2's lattice (a = 4.007, c = 17.296 Å), and is 8.6 Å thick, with its lowest 57% of atoms held and Al outermost. In rev-vdW-DF2 it had the lowest surface energy of 26 endings of 5 low-index faces that aren't polar, each in its smallest cell, at chemical potentials midway between those of the film's equilibria with its two neighbouring solids. In rev-vdW-DF2's tests of this slab with Cl, CO and an adatom, a finer k-mesh than the energies' moved an energy of adsorption by up to 0.03 eV (1.9%), a wider cell (where the site was the same) by 0.01 eV (0.7%), and more held layers by 0.05 eV (3.6%), where the percentages are of those energies' mean size. The film is taken to be this form of the crystal, though it may grow in another, or be amorphous.", "method": "Plane-wave PAW DFT in our DFT code. rev-vdW-DF2 made the structures and vibrations, from starts that learned potentials proposed, and r²SCAN+rVV10, optB88-vdW and RPBE are single points on those structures. optB88-vdW is close kin to rev-vdW-DF2, so their agreement shows little, and RPBE has no dispersion, so it binds large fragments too weakly. A star marks what is adsorbed. Each fragment is alone in its cell on a clean face, where a film that grows is crowded and rough. Energies are electronic, with no zero-point energy unless they say so. The slab is Al66Zr18, with its lowest 48 atoms held, in a cell of 1.47 nm² by 25 Å, with a dipole correction. Its k-mesh is 2×2 shifted for structures and 3×3 shifted for energies, which are extrapolated from a Gaussian smearing of 0.2 eV. Each energy had a search for lower electronic states. rev-vdW-DF2's also tested for a magnet, and the other methods have spin only where it found one. Wavenumbers are with the slab held still, so by the reduced mass the stretch of a bond to one of its atoms is too low, by up to about half where that atom is much the lighter. Reactants and products are each at their lowest found, and apart, from runs that aren't among those timed here. Atoms count as bonded within 1.22 times the sum of their covalent radii plus 0.1 Å, and hollows of different stacking aren't told apart.", "search": "The learned potential PET-MAD began 18 scans and 40 guesses with the bonds half made, and refined the lowest, which it also tried at 24 other places. Another learned potential climbed from 32 copies of the lowest tops. DFT tried 3 of the lowest paths, and a lower one may exist. Moves between sites and conformers are taken to be faster than the step. One calculator jumped between all these structures, which is the likely cause of any warning on its trajectory's energy.", "known_errors": ["Against 15 barriers of small molecules on Ru, Rh, Ir and NiAl, derived from measurements (three are those of functionals that match molecular beams, one of them RPBE), the mean absolute error was 0.41 eV (46% of the mean size) in rev-vdW-DF2, 0.50 (55%) in r²SCAN+rVV10, 0.35 (39%) in optB88-vdW and 0.16 (18%) in RPBE. On average rev-vdW-DF2 put the 7 from the gas 0.56 eV (77%) too low, the 5 splittings on the surface 0.29 eV (31%) too low and the 3 recombinations 0.28 eV (22%) too high. In rev-vdW-DF2, 29 differences between them of over 0.2 eV (0.87 on average) were 58% off, and 86% had the right sign. So rev-vdW-DF2 missed our pass mark (0.2 eV and 25%, with differences under 50% off and 85% right in sign). RPBE met it. Trends between faces are barely tested. No measured case had a halogen, a precursor or a large ligand, or was on Mo or a silicide.", "In all 26 whole reactions that were checked against tabulated enthalpies (of metal halides, carbonyls and RuO₄), all four methods put the way from the gaseous precursor to the film too far uphill, by a mean 1.6 to 1.9 eV a molecule (47% to 57% of the mean size). Their spread doesn't show this error, and how it's shared among the steps is unknown.", "A random 162 steps were searched again on PET-MAD alone, about three times as hard and from another seed. In rev-vdW-DF2 its top was over 0.1 eV lower (about 14% of a typical barrier) in 24, and that much higher in 11. Only 10 of the lower ones were converged saddles that lead to the products, and those were at most 0.5 eV lower.", "As a test of the program alone, VASP made r²SCAN+rVV10 single points on the same structures for 1099 steps of smaller fragments without spin. Its barriers differed from our DFT code's by a mean 0.004 eV (0.6% of their mean size), and by at most 0.03."], "outcome": "The top is a saddle that was converged on DFT's forces, with a negative curvature along its mode. DFT relaxations from its two sides gave the structures before and after it. Those could stop at 0.05 eV/Å, so either may be a shelf and no true minimum.", "top_above_the_reactants_eV": {"rev-vdW-DF2": 0.57, "r²SCAN+rVV10": 0.66, "optB88-vdW": 0.58, "RPBE": 0.52, "range": "0.14 eV, 24% of their mean size (0.09 eV without RPBE)"}, "reaction_energy_eV": {"rev-vdW-DF2": 0.34, "r²SCAN+rVV10": 0.28, "optB88-vdW": 0.37, "RPBE": 0.29, "range": "0.09 eV, 28% of their mean size (0.09 eV without RPBE)", "signs": "agree"}, "rates": {"about": "By transition-state theory, at kT/h over the highest in free energy of the top and the two sides, with no tunnelling, diffusion or count of equivalent paths. Where two fragments meet, a constant is per site, and is to be multiplied by both coverages. The adsorbate's atoms vibrate harmonically on a rigid slab, with imaginary modes and those under 50 cm⁻¹ raised to that, which understates the entropy of what is loosely bound.", "°C": [200, 300, 400], "forward": {"rev-vdW-DF2_zero_point_change_to_the_top_eV": -0.02, "rev-vdW-DF2_prefactor_over_the_top_at_300_°C_per_s": "1.2e+13", "log10_rate_constant_per_s": {"rev-vdW-DF2": [7.2, 8.3, 9.0], "r²SCAN+rVV10": [6.3, 7.5, 8.3], "optB88-vdW": [7.1, 8.2, 8.9], "RPBE": [7.7, 8.7, 9.4], "range": [1.4, 1.2, 1.1], "range_without_RPBE": [0.9, 0.8, 0.7]}}, "backward": {"rev-vdW-DF2_zero_point_change_to_the_top_eV": 0.0, "rev-vdW-DF2_prefactor_over_the_top_at_300_°C_per_s": "6.9e+12", "log10_rate_constant_per_s": {"rev-vdW-DF2": [10.4, 10.8, 11.1], "r²SCAN+rVV10": [8.9, 9.6, 10.1], "optB88-vdW": [10.6, 11.0, 11.3], "RPBE": [10.5, 10.9, 11.2], "range": [1.7, 1.4, 1.2], "range_without_RPBE": [1.7, 1.4, 1.2]}}}, "in_rev-vdW-DF2": {"apart": {"AlF2*": "Al to 4 Al and 1 Zr; F to 1 Al", "AlF*": "Al to 5 Al", "F*": "F to 2 Al"}, "along_the_path": {"before": {"eV_against_the_top_on_the_structures_mesh": -0.51, "parting_Al1–F2_Å": 1.84, "bonded": "Al to 3 Al and 1 Zr; F to 1 Al"}, "top": {"eV_against_the_top_on_the_structures_mesh": 0.0, "parting_Al1–F2_Å": 3.31, "bonded": "Al to 4 Al and 1 Zr; F to 1 Al"}, "after": {"eV_against_the_top_on_the_structures_mesh": -0.23, "parting_Al1–F2_Å": 3.83, "bonded": "Al to 4 Al and 1 Zr; F to 2 Al"}}, "at_the_top": {"bonds_to_the_slab_Å": {"Al1–Zr(s)": [2.66], "Al1–Al(s)": [2.86, 2.91, 3.04, 3.08], "F2–Al(s)": [1.73]}, "own_bonds_Å": {"Al1–F3": 1.66}, "bader_charge_e": -1.1, "bader_charges_e": {"Al1": 0.69, "F2": -0.92, "F3": -0.88}, "work_function_eV": {"clean": 4.21, "with_it": 4.71}, "d_band_centre_of_the_bonded_atoms_when_clean_eV": 1.24, "largest_move_of_a_slab_atom_Å": 0.19, "wavenumbers_cm-1": "74i 39 78 107 125 169 203 515 808", "structure_Å": "Al1 0.00 0.00 1.17; F2 3.27 0.15 1.64; F3 -0.27 0.04 2.81; Zr(s) 0.32 0.05 -1.46; Al(s) 2.80 -0.53 0.12; Al(s) 0.86 -2.54 0.04; Al(s) -2.36 0.62 -0.32; Al(s) -0.26 2.69 -0.31"}}, "run_times": ["a search for a fragment's poses with the learned potential PET-MAD (87 atoms): 546 s on 16 vCPUs (Intel Xeon).", "a search for a step's saddles with the learned potential PET-MAD (87 atoms): 449 s on 16 vCPUs (AMD EPYC).", "rev-vdW-DF2 search for a saddle and its ends in our DFT code, with the learned potential PET-MAD choosing the steps, 2 runs (87 atoms): 364 to 389 s each on 16 vCPUs (AMD EPYC).", "rev-vdW-DF2 relaxation of a slab in our DFT code (84 atoms): 34 s on 16 vCPUs (Intel Xeon).", "rev-vdW-DF2 single point on a slab in our DFT code, with a search for lower electronic states, 3 runs (84 to 87 atoms): 63 to 563 s each on 16 vCPUs (AMD EPYC, Intel Xeon).", "r²SCAN+rVV10 single point on a slab in our DFT code, with a search for lower electronic states, 2 runs (84 to 87 atoms): 99 to 242 s each on 16 vCPUs (AMD EPYC, Intel Xeon).", "optB88-vdW single point on a slab in our DFT code, with a search for lower electronic states, 2 runs (84 to 87 atoms): 56 to 123 s each on 16 vCPUs (AMD EPYC, Intel Xeon).", "RPBE single point on a slab in our DFT code, with a search for lower electronic states, 2 runs (84 to 87 atoms): 31 to 71 s each on 16 vCPUs (AMD EPYC, Intel Xeon).", "searches for saddles and their ends with a learned potential, and not DFT (87 atoms): 24 s on one shared H100.", "rev-vdW-DF2 force constants of an adsorbate by finite differences in our DFT code (87 atoms): 349 s on 16 vCPUs (AMD EPYC)."]}